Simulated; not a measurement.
{"formula": "Rb2SrPb2S4", "space_group": "C2/m", "property": "effective masses", "method": {"name": "r²SCAN+rVV10 without spin–orbit coupling or phonons, as the bare bands' conductivity masses, averaged over each edge's carriers at 300 K", "program": "The DFT code and BoltzTraP2 26.3.1", "known_error": "In our tests against HSE06 with spin–orbit coupling, r²SCAN's mean masses were 8% off for the electrons of 12 semiconductors and 13% off for the holes of nine, which were mostly too light."}, "notes": ["A carrier's mass is the harmonic mean over directions.", "The distance to the next band is the least at one k-point, among the states within 0.1 eV of the edge.", "Spin–orbit coupling on its heavy atoms can change the masses markedly.", "The remaining notes are on the crystal's structure and ground state.", "With spin–orbit coupling a gap in r²SCAN+rVV10 is usually too narrow, so it needn't be nearer the real one than the gap without."], "caution": "The crystal's structure or ground state is in some doubt; see the notes after the results.", "values": {"electron_mass_mₑ": 0.46, "electron_masses_by_direction_mₑ": {"along b": 0.2, "at 19° from c": 0.8, "at 19° from the normal to the bc plane": 3.2}, "electron_density_of_states_mass_mₑ": 0.82, "effective_density_of_conduction_states_at_300_K_per_cm3": 1.9e+19, "conduction_bottom_at": "Γ", "distance_to_the_next_conduction_band_eV": 0.46, "hole_mass_mₑ": 1.2, "hole_masses_by_direction_mₑ": {"at 27° from the normal to the ab plane": 0.82, "along b": 0.92, "at 8° from [10−1]": 6.7}, "hole_density_of_states_mass_mₑ": 2.6, "effective_density_of_valence_states_at_300_K_per_cm3": 1e+20, "valence_top_at": "Γ", "distance_to_the_next_valence_band_eV": 0.63}, "structure": {"cell": {"a": 17.999, "b": 4.159, "c": 8.406, "beta": 117.18}, "sites": [["Rb", "4i", 0.1138, 0, 0.6831], ["Sr", "2a", 0, 0, 0], ["Pb", "4i", 0.3134, 0, 0.6717], ["S", "4i", 0.1834, 0, 0.1185], ["S", "4i", 0.4665, 0, 0.7158]], "relaxed_in": "r²SCAN+rVV10", "starting_structure": "a calculated one from the Alexandria database"}, "ground_state": {"method": "r²SCAN+rVV10", "program": "dft", "energy_above_hull_meV_per_atom": 40, "magnetic_order": "none"}, "notes_on_the_results": {"notes": ["The remaining notes are on the crystal's structure and ground state.", "The crystal's relaxation moved far from the starting structure.", "The crystal's strongest bonds, judged by their lengths, formed layers before its relaxation, and now form a three-dimensional network.", "Spin–orbit coupling narrows the gap in r²SCAN+rVV10 little, if at all. In our tests on such compounds of Pb, Bi or Po, that gap was typically 20 to 30% narrower than HSE06's, which may itself be too wide."]}, "run_times": {"this_property": ["r²SCAN+rVV10 single point with band energies, 6 runs (9 atoms, 36 k-points): from 5 s (bands at 91 k-points) to 16 s (bands at 252 k-points) on 16 vCPUs, summing to 63 s.", "r²SCAN+rVV10 single point with band energies (9 atoms, 36 k-points, bands at 1 k-point): 7 s on 4 vCPUs (Intel Xeon).", "BoltzTraP2, band interpolation and Boltzmann transport (9 atoms, 3 bands, 615 irreducible k-points): 27 s on 4 vCPUs (AMD EPYC).", "Together these used 19 vCPU-minutes."]}}